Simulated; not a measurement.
{"formula": "Ti8CN7", "space_group": "Fm-3m", "property": "pair of antisites", "of": {"defect": "C and N on each other's sites", "charge": 0}, "method": {"name": "r²SCAN supercell, relaxed in a fixed cell", "program": "dft", "known_error": "It wasn't checked against measurement; in seven tests a larger cell changed it by up to 0.34 eV, and may change it by more where the two atoms aren't neighbours or leave their sites."}, "notes": ["Two nearby atoms of unlike elements, from among C and N, were exchanged in a supercell of 96 atoms that repeats every 10.4 Å, and all atoms were relaxed in the fixed cell.", "An element's sites are numbered in the order in which the structure lists them."], "values": {"energy_to_exchange_two_nearby_atoms_eV": 0.02}, "structure": {"cell": {"a": 8.488}, "sites": [["Ti", "8c", 0.25, 0.25, 0.25], ["Ti", "24e", 0.2475, 0, 0], ["C", "4a", 0, 0, 0], ["N", "4b", 0.5, 0.5, 0.5], ["N", "24d", 0, 0.25, 0.25]], "relaxed_in": "r²SCAN", "starting_structure": "an ordered model of a disordered alloy, made by putting other elements into a structure from the Materials Project or the Crystallography Open Database and relaxing it with the learned potential PET-OMat"}, "ground_state": {"method": "r²SCAN", "program": "dft", "energy_above_hull_meV_per_atom": 1, "magnetic_order": "none"}, "notes_on_the_results": {"notes": ["The cheapest pair is C–N2 (3.00 Å), whose exchange takes 0.02 eV.", "The mean distance to the atoms that were nearest to each site goes from 2.10 to 2.13 Å with N on C's site (6 Ti) and from 2.12 to 2.10 Å with C on N2's site (6 Ti).", "A learned potential (PET-OMat) gave DFT its first guesses, and found no other low minimum by pushing the atoms around this pair, leaving aside any in which it goes back. Also relaxed: C–N1 (4.24 Å), 0.07 eV higher. The relaxation kept any symmetry that the pair has, which may be all that stops its atoms from going back."]}, "run_times": {"this_property": ["The learned potential PET-OMat, relaxations of a supercell with an antisite pair (96 atoms, 2 defect positions): 26 s on 16 vCPUs (AMD EPYC).", "r²SCAN relaxation in a fixed cell, 3 runs (96 atoms, 3×3×3 k-mesh, 4 steps): 78 s to 2.0 min each on 16 vCPUs (AMD EPYC), summing to 4.7 min.", "r²SCAN single point, 6 runs (96 atoms): from 2.3 min (3×3×3 k-mesh, spin-polarised) to 6.9 min (180 k-points) on 16 vCPUs (AMD EPYC), summing to 22 min.", "r²SCAN single point, 2 runs (16 atoms): 16 s (162 k-points) and 64 s (1,080 k-points) on 4 vCPUs (AMD EPYC).", "Together these used 7.4 vCPU-hours.", "Its runs, timed or not, include those on the perfect crystal."]}}